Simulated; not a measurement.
{"material": "VNi₃ on Si(001)", "family": "metallic compounds on silicon and germanium", "design": {"semiconductor": "Si", "face": "(001)", "contact": "VNi3"}, "name": "VNi₃ on Si(001)", "semiconductor": "Si", "semiconductor_face": "(001)", "contact": "VNi3", "contact_structure": "relaxed from COD 1537762", "contact_space_group": "I4/mmm", "spin": "none, so any magnetic order is left out", "terminating_element": null, "segregated_element": null, "method": "Periodic cells of alternating semiconductor and contact, each with two interfaces and its own orientation of the contact, which takes the strain. The learned potential PET-MAD chose each cell's endings and arrangement. Our DFT code then relaxed all but the semiconductor's middle in r²SCAN (PAW, 480 eV). A barrier joins r²SCAN's Fermi level to the bulk's HSE06 band edges through the electrostatic potential in that middle, with spin–orbit coupling in the valence edge. It and the interface energy are means of the cell's two interfaces. The interface energy is against the bulk semiconductor and the strained contact, whose strain energy is the learned potential's, at the chemical potentials given, which are in the middle of any range that is left free, and against the pure element for any added atoms. That with no reservoir has each cell at the potentials that favour it least, of those that the two crystals allow. A relaxation has settled once its forces are under 0.12 eV/Å and the next step promises under 0.03 eV, or once they are under 0.35 eV/Å and two steps have gained under 0.03 eV.", "check_against_measurements": {"summary": "This method failed its comparison with measurements on such contacts. Against published barriers of 12 compound contacts on Si and Ge, half of them sputtered nitrides and most with one reading, it was 0.30 eV off (root mean square). The difference between two contacts was 0.36 eV off, which is worse than the 0.26 eV of predicting none, and had the right sign in only 7 of 18 pairs that differ by 0.2 eV or more. Three of the nitrides, including the worst miss, had an amorphous layer at the interface, which the calculation lacks, but it fails without them too. SiGe and interface energies are unchecked. So these values are this method's, and aren't known to be a real contact's.", "properties": {}}, "notes": ["every interface is clean and at 0 K; the search lets the outer 3 to 4 Å of each crystal mix, which for a reactive metal can take up most or all of the contact, as that may be only 11 Å thick", "the search is short and can miss the lowest arrangement, and the barriers have no image lowering or band bending", "the k-mesh is shifted to leave out the zone's centre, so states at a band's very edge aren't sampled; a negative barrier means that the Fermi level lies in the band, and its size is rough", "VASP supplied the band edges' small steps from the k-mesh to the true extrema, and the spin–orbit shift"], "caution": "Some of these results are doubtful; see the notes after them.", "electron_barrier_eV": 0.6, "hole_barrier_eV": 0.52, "hse06_band_gap_eV": 1.12, "interface_energy_J_per_m2": 0.44, "interface_energy_with_no_reservoir_J_per_m2": 0.66, "values_are": "means over the cells", "cells_without_a_result": 0, "barrier_standard_error_eV": 0.14, "barrier_standard_error_is": "from the 0.14 eV by which such a contact's cells usually scatter", "chemical_potentials_against_the_elements_eV": {"Si": 0.0, "V": -0.45, "Ni": -0.15}, "cells": [{"contact_face": "(001)", "contact_strains_percent": [-1.4, -1.4], "area_angstrom2": 59.2, "formula": "Ni71Si70V20", "electron_barrier_eV": 0.6, "hole_barrier_eV": 0.52, "interface_energy_J_per_m2": 0.44, "rough_electron_barriers_at_the_semiconductors_upper_and_lower_faces_from_the_field_in_its_middle_eV": [0.68, 0.52], "k_mesh": [4, 4, 1], "largest_force_eV_per_angstrom": 0.088, "relaxation_settled": true, "thickest_mixed_layer_angstrom": 2.5, "contact_atoms": 91, "contact_atoms_over_3.6_angstrom_from_the_semiconductors": 54, "structure_from_the_learned_potential": {"lattice_angstrom": [[7.693, 0.0, 0.0], [0.0, 7.693, 0.0], [1.547, 1.964, 38.722]], "species": ["V", "V", "V", "V", "V", "Ni", "Ni", "Ni", "Ni", "Ni", "Si", "Ni", "Ni", "Si", "Ni", "Si", "Ni", "Si", "Ni", "Si", "Ni", "Ni", "Ni", "Si", "Si", "Si", "Ni", "Ni", "Si", "Si", "Si", "Si", "Si", "Si", "Si", "Si", "Si", "Si", "Si", "Si", "Si", "Si", "Si", "Si", "Si", "Si", "Si", "Si", "Si", "Si", "Si", "Si", "Si", "Si", "Si", "Si", "Si", "Si", "Si", "Si", "Si", "Si", "Si", "Si", "Si", "Si", "Si", "Si", "Si", "Si", "Si", "Si", "Si", "Si", "Si", "Si", "Si", "Si", "Si", "Si", "Si", "Si", "Si", "Ni", "Si", "Si", "Si", "Si", "Si", "Si", "Si", "Ni", "Ni", "Ni", "Ni", "Ni", "Ni", "Ni", "Ni", "Ni", "Ni", "Ni", "Ni", "Ni", "Ni", "Ni", "V", "V", "V", "V", "V", "Ni", "Ni", "Ni", "Ni", "Ni", "Ni", "Ni", "Ni", "Ni", "Ni", "Ni", "Ni", "Ni", "Ni", "Ni", "V", "V", "V", "V", "V", "Ni", "Ni", "Ni", "Ni", "Ni", "Ni", "Ni", "Ni", "Ni", "Ni", "Ni", "Ni", "Ni", "Ni", "Ni", "V", "V", "V", "V", "V", "Ni", "Ni", "Ni", "Ni", "Ni", "Ni", "Ni", "Ni", "Ni", "Ni"], "cartesian_positions_angstrom": [[6.375, 1.647, -15.385], [0.29, 6.118, -15.415], [4.907, 4.651, -15.34], [1.763, 3.095, -15.322], [3.344, 7.759, -15.338], [2.583, 5.418, -15.246], [1.052, 0.841, -15.18], [5.622, 6.934, -15.181], [7.188, 3.866, -15.0], [4.058, 2.356, -15.169], [7.199, 7.71, -13.719], [3.334, 3.941, -13.44], [1.76, 6.904, -13.455], [1.102, 4.626, -13.412], [6.556, 5.518, -13.203], [4.085, 6.164, -13.482], [4.997, 0.926, -13.424], [5.578, 3.224, -13.365], [0.076, 2.152, -13.137], [2.524, 1.515, -13.328], [3.464, 7.579, -11.722], [1.87, 2.94, -11.601], [0.206, -0.173, -11.58], [7.398, 3.956, -11.482], [5.686, 7.199, -11.715], [3.99, 3.827, -11.318], [1.94, 5.493, -11.338], [5.797, 2.179, -11.27], [0.172, 1.713, -10.392], [3.697, 1.659, -10.32], [7.632, 5.868, -10.119], [3.963, 5.903, -10.204], [1.966, 5.751, -8.869], [5.769, 1.929, -8.94], [1.917, 1.932, -8.83], [5.765, 5.804, -8.719], [1.927, 3.852, -7.485], [5.757, 3.811, -7.504], [5.787, 0.064, -7.473], [1.923, 7.677, -7.501], [3.847, 3.836, -6.121], [3.846, 0.014, -6.13], [-0.007, 3.841, -6.131], [0.016, 0.007, -6.119], [3.846, 5.77, -4.76], [3.846, 1.923, -4.76], [0.0, 5.77, -4.76], [0.0, 1.923, -4.76], [5.77, 1.923, -3.4], [5.77, 5.77, -3.4], [1.923, 1.923, -3.4], [1.923, 5.77, -3.4], [5.77, 3.846, -2.04], [5.77, 7.693, -2.04], [1.923, 3.846, -2.04], [1.923, 7.693, -2.04], [0.0, 0.0, -0.68], [0.0, 3.846, -0.68], [3.846, 0.0, -0.68], [3.846, 3.846, -0.68], [0.0, 1.923, 0.68], [0.0, 5.77, 0.68], [3.846, 1.923, 0.68], [3.846, 5.77, 0.68], [1.923, 5.77, 2.04], [1.923, 1.923, 2.04], [5.77, 5.77, 2.04], [5.77, 1.923, 2.04], [1.923, 7.693, 3.4], [1.923, 3.846, 3.4], [5.77, 7.693, 3.4], [5.77, 3.846, 3.4], [3.846, 3.846, 4.76], [3.846, 0.0, 4.76], [0.0, 3.846, 4.76], [0.0, 0.0, 4.76], [2.018, 2.675, 7.016], [3.763, 5.768, 6.071], [4.11, 1.972, 6.242], [7.632, 5.751, 5.992], [7.62, 1.899, 6.288], [5.71, 5.714, 7.289], [1.82, 5.095, 7.166], [6.483, 6.73, 9.093], [7.212, 1.24, 8.773], [4.239, 7.284, 9.121], [4.81, 2.045, 8.908], [2.404, 2.935, 9.273], [1.838, 0.396, 9.151], [1.048, 5.712, 9.261], [5.714, 4.439, 9.206], [0.985, 1.97, 10.71], [4.118, 3.576, 10.628], [3.365, 1.258, 10.687], [5.67, 0.499, 10.803], [2.608, 6.608, 10.762], [6.441, 2.738, 10.512], [0.273, 7.384, 10.823], [7.193, 5.069, 10.818], [4.886, 5.868, 10.843], [1.791, 4.316, 10.877], [4.883, 2.044, 12.491], [1.822, 0.482, 12.529], [0.24, 3.512, 12.533], [3.36, 5.073, 12.555], [6.424, 6.618, 12.575], [7.176, 1.241, 12.616], [2.575, 2.762, 12.589], [4.126, 7.412, 12.616], [1.042, 5.867, 12.638], [5.655, 4.285, 12.58], [3.345, 1.242, 14.371], [0.269, 7.395, 14.383], [4.885, 5.848, 14.375], [1.808, 4.307, 14.369], [6.415, 2.774, 14.378], [1.036, 2.006, 14.374], [5.648, 0.474, 14.38], [2.58, 6.626, 14.378], [7.19, 5.074, 14.378], [4.116, 3.539, 14.373], [2.575, 2.774, 16.194], [7.192, 1.238, 16.196], [4.116, 7.393, 16.193], [1.038, 5.852, 16.192], [5.651, 4.313, 16.196], [3.343, 5.079, 16.189], [0.266, 3.541, 16.192], [4.881, 2.007, 16.202], [1.809, 0.469, 16.196], [6.42, 6.62, 16.192], [4.111, 3.542, 18.003], [1.036, 2.005, 18.006], [5.653, 0.467, 18.004], [2.576, 6.62, 18.001], [7.189, 5.082, 18.0], [1.804, 4.311, 18.001], [6.422, 2.775, 18.005], [3.344, 1.234, 18.007], [0.268, 7.391, 18.002], [4.882, 5.852, 17.999], [3.346, 5.078, 19.804], [0.265, 3.546, 19.814], [4.884, 2.007, 19.808], [1.81, 0.465, 19.815], [6.418, 6.624, 19.805], [4.118, 7.385, 19.817], [1.034, 5.848, 19.798], [5.647, 4.316, 19.811], [2.568, 2.772, 19.82], [7.196, 1.236, 19.82], [4.881, 5.845, 21.643], [1.798, 4.316, 21.631], [6.415, 2.783, 21.627], [3.354, 1.233, 21.626], [0.27, 7.38, 21.623], [2.576, 6.592, 21.617], [7.185, 5.097, 21.626], [4.107, 3.544, 21.632], [1.034, 2.006, 21.649], [5.662, 0.47, 21.632]]}, "structure_relaxed_in_r2scan": {"lattice_angstrom": [[7.693, 0.0, 0.0], [0.0, 7.693, 0.0], [1.55, 1.971, 38.737]], "species": ["V", "V", "V", "V", "V", "Ni", "Ni", "Ni", "Ni", "Ni", "Si", "Ni", "Ni", "Si", "Ni", "Si", "Ni", "Si", "Ni", "Si", "Ni", "Ni", "Ni", "Si", "Si", "Si", "Ni", "Ni", "Si", "Si", "Si", "Si", "Si", "Si", "Si", "Si", "Si", "Si", "Si", "Si", "Si", "Si", "Si", "Si", "Si", "Si", "Si", "Si", "Si", "Si", "Si", "Si", "Si", "Si", "Si", "Si", "Si", "Si", "Si", "Si", "Si", "Si", "Si", "Si", "Si", "Si", "Si", "Si", "Si", "Si", "Si", "Si", "Si", "Si", "Si", "Si", "Si", "Si", "Si", "Si", "Si", "Si", "Si", "Ni", "Si", "Si", "Si", "Si", "Si", "Si", "Si", "Ni", "Ni", "Ni", "Ni", "Ni", "Ni", "Ni", "Ni", "Ni", "Ni", "Ni", "Ni", "Ni", "Ni", "Ni", "V", "V", "V", "V", "V", "Ni", "Ni", "Ni", "Ni", "Ni", "Ni", "Ni", "Ni", "Ni", "Ni", "Ni", "Ni", "Ni", "Ni", "Ni", "V", "V", "V", "V", "V", "Ni", "Ni", "Ni", "Ni", "Ni", "Ni", "Ni", "Ni", "Ni", "Ni", "Ni", "Ni", "Ni", "Ni", "Ni", "V", "V", "V", "V", "V", "Ni", "Ni", "Ni", "Ni", "Ni", "Ni", "Ni", "Ni", "Ni", "Ni"], "cartesian_positions_angstrom": [[6.361, 1.655, -15.383], [0.299, 6.121, -15.415], [4.918, 4.628, -15.354], [1.739, 3.102, -15.314], [3.345, 7.753, -15.343], [2.596, 5.422, -15.245], [1.056, 0.836, -15.187], [5.632, 6.907, -15.18], [7.197, 3.858, -14.965], [4.023, 2.331, -15.162], [7.188, 7.725, -13.721], [3.352, 3.954, -13.457], [1.779, 6.914, -13.468], [1.128, 4.644, -13.393], [6.561, 5.513, -13.228], [4.099, 6.16, -13.493], [4.976, 0.911, -13.438], [5.562, 3.193, -13.361], [0.091, 2.121, -13.111], [2.517, 1.53, -13.297], [3.478, 7.589, -11.742], [1.821, 3.034, -11.632], [0.213, -0.189, -11.6], [7.321, 3.999, -11.517], [5.698, 7.212, -11.729], [3.978, 3.837, -11.327], [1.952, 5.558, -11.31], [5.786, 2.192, -11.269], [0.181, 1.722, -10.444], [3.661, 1.681, -10.347], [7.64, 5.849, -10.113], [3.988, 5.906, -10.229], [1.976, 5.749, -8.863], [5.778, 1.928, -8.961], [1.894, 1.919, -8.827], [5.768, 5.795, -8.711], [1.927, 3.848, -7.484], [5.759, 3.797, -7.504], [5.787, 0.07, -7.481], [1.925, 7.673, -7.492], [3.849, 3.831, -6.122], [3.85, 0.016, -6.129], [-0.007, 3.84, -6.132], [0.012, 0.005, -6.119], [3.846, 5.77, -4.76], [3.846, 1.923, -4.76], [0.0, 5.77, -4.76], [0.0, 1.923, -4.76], [5.77, 1.923, -3.4], [5.77, 5.77, -3.4], [1.923, 1.923, -3.4], [1.923, 5.77, -3.4], [5.77, 3.846, -2.04], [5.77, 7.693, -2.04], [1.923, 3.846, -2.04], [1.923, 7.693, -2.04], [0.0, 0.0, -0.68], [0.0, 3.846, -0.68], [3.846, 0.0, -0.68], [3.846, 3.846, -0.68], [0.0, 1.923, 0.68], [0.0, 5.77, 0.68], [3.846, 1.923, 0.68], [3.846, 5.77, 0.68], [1.923, 5.77, 2.04], [1.923, 1.923, 2.04], [5.77, 5.77, 2.04], [5.77, 1.923, 2.04], [1.923, 7.693, 3.4], [1.923, 3.846, 3.4], [5.77, 7.693, 3.4], [5.77, 3.846, 3.4], [3.846, 3.846, 4.76], [3.846, 0.0, 4.76], [0.0, 3.846, 4.76], [0.0, 0.0, 4.76], [2.014, 2.705, 7.014], [3.767, 5.774, 6.062], [4.082, 1.963, 6.237], [7.631, 5.756, 5.977], [7.634, 1.889, 6.306], [5.718, 5.679, 7.273], [1.815, 5.117, 7.15], [6.464, 6.724, 9.087], [7.198, 1.2, 8.828], [4.257, 7.327, 9.101], [4.794, 2.081, 8.865], [2.404, 2.926, 9.279], [1.889, 0.366, 9.128], [1.055, 5.715, 9.264], [5.71, 4.436, 9.201], [0.982, 1.942, 10.694], [4.13, 3.561, 10.642], [3.381, 1.258, 10.702], [5.684, 0.49, 10.844], [2.61, 6.61, 10.792], [6.425, 2.73, 10.492], [0.275, 7.364, 10.838], [7.192, 5.065, 10.82], [4.888, 5.868, 10.837], [1.799, 4.307, 10.881], [4.894, 2.051, 12.507], [1.82, 0.48, 12.536], [0.24, 3.494, 12.523], [3.366, 5.068, 12.561], [6.425, 6.608, 12.576], [7.18, 1.238, 12.641], [2.575, 2.769, 12.622], [4.129, 7.401, 12.628], [1.043, 5.846, 12.659], [5.656, 4.296, 12.6], [3.349, 1.24, 14.381], [0.27, 7.393, 14.386], [4.891, 5.844, 14.388], [1.809, 4.303, 14.386], [6.417, 2.772, 14.389], [1.038, 2.005, 14.387], [5.65, 0.472, 14.388], [2.583, 6.624, 14.387], [7.194, 5.069, 14.391], [4.116, 3.536, 14.386], [2.578, 2.772, 16.207], [7.195, 1.234, 16.206], [4.118, 7.388, 16.204], [1.04, 5.85, 16.205], [5.652, 4.31, 16.207], [3.345, 5.079, 16.209], [0.267, 3.539, 16.214], [4.884, 2.002, 16.216], [1.813, 0.466, 16.212], [6.425, 6.618, 16.209], [4.115, 3.541, 18.016], [1.04, 2.001, 18.019], [5.656, 0.464, 18.016], [2.578, 6.619, 18.014], [7.191, 5.081, 18.013], [1.807, 4.309, 18.013], [6.424, 2.771, 18.017], [3.346, 1.233, 18.018], [0.271, 7.389, 18.015], [4.885, 5.85, 18.012], [3.348, 5.078, 19.822], [0.267, 3.542, 19.83], [4.885, 2.003, 19.824], [1.814, 0.464, 19.833], [6.418, 6.623, 19.824], [4.12, 7.385, 19.826], [1.037, 5.848, 19.805], [5.65, 4.31, 19.821], [2.571, 2.775, 19.828], [7.199, 1.233, 19.831], [4.884, 5.839, 21.662], [1.8, 4.325, 21.649], [6.417, 2.78, 21.641], [3.357, 1.238, 21.643], [0.278, 7.368, 21.643], [2.586, 6.6, 21.626], [7.183, 5.09, 21.625], [4.109, 3.545, 21.64], [1.037, 2.006, 21.657], [5.665, 0.466, 21.64]]}}], "notes_on_the_results": {"notes": ["in its cell the two crystals have mixed, so the interface isn't abrupt: the barrier there is that of the mixed layer found, and not of the contact's own crystal and face, and the interface energy includes the heat of that reaction, as far as this thin cell and short search let it go", "the search could add or remove atoms at the chemical potentials given, as if from a reservoir, and the interface energy includes what that gained; had the two crystals been their only source, with pure elements left over, the same cells would give 0.66 J/m², or less if those elements reacted in turn"]}, "run_times": ["structure search with the learned potential PET-MAD (161 atoms): 652 s on 16 vCPUs (Intel Xeon).", "r²SCAN relaxation in our DFT code (161 atoms): 122 s on 16 vCPUs (AMD EPYC).", "r²SCAN single point in our DFT code (161 atoms): 1,263 s on 16 vCPUs (AMD EPYC)."]}